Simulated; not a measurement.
{"material": "amorphous Nb₅₁Ge₁₇Ti₁₇La₁₅ oxide", "family": "optical oxide films and glasses", "design": {"base": "Nb", "second": "La", "second_percent": 15, "third": "Ge", "third_percent": 17, "fourth": "Ti", "fourth_percent": 17}, "nominal_atomic_percent": {"Ge": 5.35, "La": 4.72, "Nb": 16.04, "O": 68.55, "Ti": 5.35}, "method": "One cell of this glass, which learned potentials quenched from the melt and DFT then relaxed. One cell's values scatter about the glass's. Springs kept the hot anions from pairing. So fast a quench leaves more disorder than a real glass has, and the composition may really crystallise or unmix. VASP then calculated the cells in r²SCAN+rVV10 at one k-point, without spin. A cell counts as relaxed if no force is over 0.15 eV/Å. A learned potential proposes how the ions follow a strain or a field, and directions in which it slides are pinned. That can leave one cell's modulus a fifth too high. The moduli are Voigt's averages, an upper bound. Neighbours are counted within 1.32 times the cation's usual distance to its three nearest anions, and their means are over the cations. The mean bond length averages each kind of bond's median. The formation energy is from the elements' crystals and molecules, whose runs had their own cutoff and k-meshes, with no correction. The electrons' responses are plain r²SCAN's. The spectrum is of independent electrons on a finer mesh, with the empty bands raised by HSE06's shift. Tauc's line is fitted where α is 30,000 to 200,000 per cm, and no gap is given where it ends well below the cells' lowest transitions. The index is at 633 nm, from ε∞ in a finite field, with that spectrum's dispersion.", "check_against_measurements": {"summary": "Against measurements on dense films and bulk glasses of oxides and oxynitrides, this method's mean error, and its root-mean-square error in a change, were: density 1% low and 5% (45 cases); Young's modulus 18% low and 21% (29 cases); index 1% high and 3% (34 cases); dielectric constant κ 3% low and 37% (76 cases); Tauc gap 13% low and 23% (31 cases, and 1 with no value). Over amorphous materials of all sorts, they were 1% high and 2% for 50 bond lengths, and 1% high and 13% for 53 coordination numbers. No formation energy or thermal conductivity was compared.", "properties": {"density": {"bar": "met", "least_change_taken_as_resolved": "12%"}, "Young's modulus": {"bar": "missed, with an error in a change of 21% (23% among films), against a bar of 11% and 64% for predicting no change", "least_change_taken_as_resolved": "26%"}, "refractive index": {"bar": "missed, with an error in a change of 4.1% among films, against a bar of 3.5% and 19% for predicting no change", "least_change_taken_as_resolved": "7%"}, "dielectric constant κ": {"bar": "missed, with an error in a change of 37% (45% among films), against a bar of 15% and 90% for predicting no change", "least_change_taken_as_resolved": "57%"}, "Tauc gap": {"bar": "missed, with an error in a change of 23%, against a bar of 9% and 39% for predicting no change", "least_change_taken_as_resolved": "26%"}, "mean bond length": {"bar": "missed, with an error in a change of 2.7% among films, against a bar of 2% and 22% for predicting no change", "least_change_taken_as_resolved": "4%"}, "mean coordination number": {"bar": "missed, with an error in a change of 13% (15% among films), against a bar of 10% and 69% for predicting no change", "least_change_taken_as_resolved": "17%"}}}, "atoms_in_the_cell": {"Ge": 6, "La": 4, "Nb": 16, "O": 70, "Ti": 6}, "density_g_per_cm3": 4.671, "youngs_modulus_gpa": 85.915, "mean_coordination": 5.844, "mean_bond_length_angstrom": 2.038, "formation_energy_ev_per_atom": -2.868, "static_dielectric_constant": 22.557, "refractive_index": 2.148, "tauc_gap_ev": 4.291, "bulk_modulus_gpa": 69.513, "shear_modulus_gpa": 33.197, "electronic_dielectric_constant": 4.4, "hse06_gap_between_levels_at_gamma_ev": 4.322, "failures": [], "structure_from_the_learned_potential": {"cubic_cell_side_angstrom": 11.145, "positions_angstrom": {"Ge": [[7.103, 4.98, 3.86], [0.232, 10.113, 6.978], [8.203, 4.385, 6.853], [10.884, 1.152, 4.606], [4.876, 2.055, 5.292], [1.455, 7.267, 9.646]], "La": [[0.783, 9.111, 3.686], [3.146, 4.924, 0.081], [10.498, 4.539, 9.725], [5.358, 3.155, 8.525]], "Nb": [[6.052, 8.485, 1.913], [3.862, 6.043, 3.889], [3.933, 0.197, 2.961], [0.937, 1.911, 0.553], [1.551, 1.754, 8.514], [10.569, 6.808, 6.782], [5.487, 10.465, 6.689], [2.675, 4.604, 6.798], [8.359, 9.428, 7.077], [7.28, 5.496, 0.367], [8.598, 10.543, 2.607], [4.443, 8.447, 9.669], [2.858, 7.843, 6.329], [4.025, 0.996, 10.783], [7.104, 0.701, 0.043], [1.624, 10.008, 0.198]], "O": [[9.063, 4.622, 0.472], [1.884, 0.803, 10.343], [5.302, 1.302, 6.891], [9.06, 2.771, 3.135], [5.328, 0.759, 1.095], [10.455, 7.14, 4.861], [3.373, 1.717, 8.617], [1.071, 5.854, 10.689], [5.486, 7.238, 8.689], [0.528, 10.989, 5.451], [6.596, 9.032, 6.206], [8.547, 7.129, 6.85], [2.624, 7.886, 8.268], [2.467, 4.598, 4.671], [9.706, 8.813, 2.67], [8.21, 4.214, 5.088], [9.035, 9.389, 5.213], [7.771, 8.662, 8.699], [8.604, 0.964, 1.389], [2.463, 10.727, 3.682], [7.383, 11.108, 7.228], [9.79, 10.908, 7.432], [7.3, 9.051, 3.242], [0.789, 8.843, 10.146], [10.499, 2.068, 8.616], [4.901, 9.898, 8.349], [7.781, 6.559, 3.921], [1.304, 11.074, 7.969], [7.334, 7.118, 1.18], [3.33, 4.963, 2.46], [3.926, 9.274, 6.069], [4.936, 0.274, 4.727], [2.838, 0.843, 1.393], [3.447, 10.102, 10.552], [2.637, 7.497, 4.278], [0.894, 2.335, 4.067], [3.866, 6.222, 6.066], [9.82, 4.955, 7.275], [3.131, 7.317, 10.539], [8.065, 6.007, 9.748], [4.035, 2.818, 10.798], [0.063, 6.685, 8.632], [4.982, 7.136, 2.676], [5.519, 8.551, 0.001], [7.269, 2.633, 0.188], [7.368, 10.116, 1.026], [1.666, 3.28, 1.632], [8.314, 0.641, 9.723], [1.851, 8.947, 1.617], [7.913, 2.818, 7.641], [10.332, 0.125, 3.284], [1.302, 6.003, 6.57], [7.723, 0.424, 3.88], [3.369, 4.746, 8.492], [5.686, 0.93, 9.789], [7.237, 4.417, 2.194], [5.467, 5.142, 4.382], [10.359, 2.566, 0.464], [10.308, 8.692, 7.439], [1.124, 8.697, 6.137], [1.287, 3.092, 10.083], [6.371, 2.64, 4.59], [4.711, 9.736, 2.425], [1.484, 3.12, 7.162], [3.755, 2.225, 3.772], [4.174, 3.403, 6.296], [0.307, 0.073, 0.903], [6.783, 5.177, 7.468], [9.582, 1.775, 5.632], [5.636, 5.096, 10.848]], "Ti": [[8.7, 2.969, 1.344], [8.967, 1.283, 8.135], [7.284, 6.892, 8.354], [8.879, 7.955, 4.113], [8.128, 2.123, 4.505], [2.298, 3.323, 3.415]]}}, "structure_relaxed_by_dft": {"cubic_cell_side_angstrom": 11.136, "positions_angstrom": {"Ge": [[7.089, 4.925, 3.863], [0.227, 10.091, 6.983], [8.208, 4.379, 6.863], [10.905, 1.15, 4.612], [4.882, 2.089, 5.274], [1.466, 7.254, 9.639]], "La": [[0.787, 9.093, 3.687], [3.158, 4.923, 0.095], [10.494, 4.533, 9.727], [5.351, 3.178, 8.538]], "Nb": [[6.042, 8.501, 1.899], [3.87, 6.051, 3.896], [3.927, 0.244, 2.933], [0.947, 1.919, 0.562], [1.532, 1.741, 8.504], [10.552, 6.819, 6.78], [5.474, 10.491, 6.669], [2.665, 4.609, 6.792], [8.341, 9.419, 7.059], [7.267, 5.451, 0.367], [8.591, 10.522, 2.637], [4.432, 8.461, 9.642], [2.856, 7.842, 6.323], [4.003, 0.999, 10.737], [7.093, 0.69, 0.044], [1.593, 9.987, 0.176]], "O": [[9.059, 4.611, 0.479], [1.856, 0.79, 10.337], [5.353, 1.341, 6.871], [9.069, 2.754, 3.15], [5.319, 0.757, 1.073], [10.453, 7.114, 4.857], [3.371, 1.676, 8.616], [1.069, 5.84, 10.685], [5.478, 7.228, 8.692], [0.564, 10.975, 5.459], [6.583, 9.051, 6.176], [8.529, 7.106, 6.83], [2.635, 7.91, 8.272], [2.459, 4.622, 4.667], [9.708, 8.795, 2.67], [8.22, 4.19, 5.101], [9.048, 9.352, 5.205], [7.772, 8.644, 8.687], [8.561, 0.958, 1.423], [2.435, 10.773, 3.618], [7.373, 11.106, 7.233], [9.768, 10.896, 7.39], [7.301, 9.022, 3.249], [0.746, 8.815, 10.132], [10.509, 2.031, 8.617], [4.889, 9.902, 8.336], [7.803, 6.497, 3.874], [1.288, 11.037, 8.002], [7.273, 7.077, 1.167], [3.35, 4.961, 2.462], [3.903, 9.294, 6.067], [4.904, 0.3, 4.726], [2.839, 0.932, 1.372], [3.419, 10.102, 10.537], [2.627, 7.503, 4.287], [0.916, 2.335, 4.065], [3.885, 6.238, 6.064], [9.828, 4.953, 7.277], [3.13, 7.323, 10.54], [8.063, 5.981, 9.737], [4.03, 2.824, 10.76], [0.096, 6.664, 8.606], [4.968, 7.16, 2.705], [5.499, 8.586, 11.135], [7.279, 2.629, 0.163], [7.361, 10.093, 1.039], [1.648, 3.325, 1.625], [8.325, 0.609, 9.728], [1.846, 8.945, 1.608], [7.928, 2.82, 7.676], [10.324, 0.116, 3.302], [1.327, 6.004, 6.56], [7.719, 0.405, 3.918], [3.351, 4.769, 8.494], [5.69, 0.941, 9.769], [7.203, 4.361, 2.185], [5.461, 5.138, 4.405], [10.345, 2.545, 0.485], [10.266, 8.677, 7.463], [1.089, 8.661, 6.158], [1.289, 3.08, 10.071], [6.375, 2.663, 4.539], [4.728, 9.77, 2.431], [1.491, 3.099, 7.147], [3.768, 2.266, 3.745], [4.174, 3.413, 6.297], [0.315, 0.078, 0.915], [6.775, 5.168, 7.463], [9.597, 1.777, 5.639], [5.64, 5.053, 10.781]], "Ti": [[8.696, 2.953, 1.353], [8.958, 1.263, 8.142], [7.27, 6.874, 8.359], [8.876, 7.911, 4.098], [8.14, 2.114, 4.52], [2.3, 3.352, 3.398]]}}, "run_times": ["melt and quench on the learned potential PET-MAD-S 1.6 (with VASP's single points, to correct its pressure), 6 runs (98 to 102 atoms): 7,006 to 8,616 s each on 4 vCPUs (AMD EPYC).", "r²SCAN+rVV10 relaxation in VASP, 6 runs (98 to 102 atoms): 1,007 to 3,006 s each on 16 vCPUs (AMD EPYC, Intel Xeon).", "r²SCAN response to a field in VASP, 4 runs (101 to 102 atoms): 3,167 to 5,546 s each on 16 vCPUs (AMD EPYC, Intel Xeon).", "r²SCAN response to a field in VASP (again, by damped steps, as the Born charges had missed their sum rule), 2 runs (102 atoms): 7,153 to 9,262 s each on 16 vCPUs (AMD EPYC).", "r²SCAN+rVV10 force constants in VASP, 4 runs (101 to 102 atoms): 1,703 to 2,296 s each on 16 vCPUs (AMD EPYC, Intel Xeon).", "r²SCAN+rVV10 elastic constants in VASP, 6 runs (98 to 102 atoms): 2,196 to 3,712 s each on 16 vCPUs (AMD EPYC).", "HSE06 levels in VASP, 4 runs (101 to 102 atoms): 444 to 575 s each on 16 vCPUs (AMD EPYC, Intel Xeon).", "r²SCAN optical spectrum in VASP, 4 runs (101 to 102 atoms): 1,135 to 1,764 s each on 16 vCPUs (AMD EPYC, Intel Xeon)."]}